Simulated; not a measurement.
{"formula": "Na8SnP4", "space_group": "Fd-3m", "property": "spin–orbit splittings at the band edges", "method": {"name": "r²SCAN with spin–orbit coupling", "program": "dft", "known_error": "In our tests on 11 semiconductors with no atom heavier than tellurium, r²SCAN's split-off energies were typically 5% under the measured ones (in Carrier and Wei, arXiv:cond-mat/0403409), while its gaps are usually too narrow, and its spin splittings have had only one test against measurement (Sakano et al., arXiv:1205.3005)."}, "notes": ["The bands, and so the gap, were made self-consistent with spin–orbit coupling, with no atom moved.", "The crystal has an inversion, which with time reversal keeps every level twofold, so no band's spins are split.", "Coordinates of k are in the reciprocal axes of the conventional cell."], "values": {"r²SCAN_gap_without_the_coupling_eV": 0.98, "r²SCAN_gap_with_the_coupling_eV": 0.98, "valence_top_at": "near k = (0.33, 0.33, 0)", "conduction_bottom_at": "Γ", "valence_spin_splitting_meV": 0, "valence_spin_splitting_coefficient_α_eV_Å": 0, "conduction_spin_splitting_meV": 0, "conduction_spin_splitting_coefficient_α_eV_Å": 0}, "structure": {"origin_choice": 2, "cell": {"a": 13.6}, "sites": [["Na", "16c", 0, 0, 0], ["Na", "48f", 0.4005, 0.125, 0.125], ["Sn", "8a", 0.125, 0.125, 0.125], ["P", "32e", 0.2334, 0.2334, 0.2334]], "relaxed_in": "r²SCAN", "starting_structure": "a guess, made by putting other elements into another crystal's structure, and relaxing or resizing it with learned potentials"}, "ground_state": {"method": "r²SCAN", "program": "dft", "energy_above_hull_meV_per_atom": 0, "magnetic_order": "none"}, "notes_on_the_results": {"notes": ["Without the coupling, neither edge is a threefold level that lies clear of the other bands, so no split-off energy is given.", "The remaining notes are on the crystal's structure and ground state.", "At its size, the gap in r²SCAN is typically 20 to 40% too narrow, by our tests, and can be under half the real one."]}, "run_times": {"this_property": ["r²SCAN+SOC single point with band energies (26 atoms, 3×3×3 k-mesh, with a search for the band edges over many further k-points): 21 s on 16 vCPUs (Intel Xeon)."]}}